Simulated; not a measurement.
{"formula": "MoI2", "space_group": "Cmce", "property": "relaxed structure and ground state", "method": {"name": "r²SCAN", "program": "VASP 6.6.1", "in_general": "The crystal is relaxed with density functional theory in VASP, a plane-wave PAW code, using r²SCAN, a meta-GGA functional, with spin. DFT starts from a learned potential's guess (PET-MAD or PET-OMat) where that lies near the starting structure, and from the starting structure too where the guess goes far. A few collinear magnetic orders are tried wherever a moment survives, and the relaxation keeps the starting symmetry unless such an order lowers it. All this is at 0 K, for perfectly ordered crystals, without zero-point energy, spin–orbit coupling, a Hubbard U or long-range dispersion forces. VASP gives the energies, forces and stresses, and our own optimiser moves the atoms and the cell, with the stress corrected for the finite cutoff.", "caveats": ["Spin–orbit coupling, which is left out, may narrow this gap. In our tests on 207 iodides, pooled over methods from PBE and r²SCAN to hybrids and G₀W₀, it took 0.2 eV off the gap in the median, and up to 0.5."]}, "structure": {"cell": {"a": 16.677, "b": 12.799, "c": 12.792}, "sites": [["Mo", "8d", 0.1128, 0, 0], ["Mo", "8f", 0, 0.0671, 0.1308], ["Mo", "8f", 0, 0.1308, 0.933], ["I", "8d", 0.2832, 0, 0], ["I", "8f", 0, 0.1577, 0.3423], ["I", "16g", 0.1179, 0.0675, 0.7917], ["I", "16g", 0.118, 0.2081, 0.0675]], "relaxed_in": "r²SCAN", "starting_structure": "a measured one from the Crystallography Open Database", "before_relaxation": {"space_group": "Cmce", "cell": {"a": 15.803, "b": 12.562, "c": 12.562}, "sites": [["Mo", "8d", 0.1193, 0, 0], ["Mo", "8f", 0, 0.0654, 0.1356], ["Mo", "8f", 0, 0.1357, 0.9347], ["I", "8d", 0.2968, 0, 0], ["I", "8f", 0, 0.1505, 0.3492], ["I", "16g", 0.1233, 0.0736, 0.7915], ["I", "16g", 0.1237, 0.2086, 0.0733]]}}, "values": {"volume_Å3_per_atom": 37.92, "density_g_per_cm3": 5.1, "formation_energy_eV_per_atom": -0.475, "cohesive_energy_eV_per_atom": 3.18, "band_gap_eV": 1.93, "least_direct_gap_eV": 1.93, "magnetic_order": "none"}, "measured": ["Measured at an unlisted temperature: a = 15.803 Å, b = 12.562 Å and c = 12.562 Å (Zhurnal Neorganicheskoi Khimii 26, 1964, 1981; COD 1529547). The relaxed volume is 9.5% larger. In the measured cell, the relaxed fractional coordinates put every atom within 0.22 Å of its measured place."], "notes_on_the_results": {"notes": ["Relaxed MoI₂: space group Cmce, 36 atoms in the primitive cell, 37.92 Å³ per atom, 5.10 g/cm³", "Neighbours: Mo1, Mo2 and Mo3 have 4 Mo at 2.66 Å and 5 I at 2.79 to 2.94 Å. I1 has 1 Mo at 2.84 Å. I2 has 2 Mo at 2.94 Å (136° apart). I3 and I4 have 3 Mo at 2.79 to 2.80 Å.", "The strongest bonds, judged by their lengths, form layers, and the shortest contact between those is I–I at 4.17 Å.", "DFT ends in this structure both from the starting structure and from a learned potential's guess.", "Formation energy: −0.475 eV per atom, from bcc Mo (space group Im-3m) and solid I₂ (space group Cmce).", "Cohesive energy: 3.18 eV per atom, from free atoms. The elements' own are Mo 5.61, I 1.25. These all leave out spin–orbit coupling, which usually lowers a free atom's energy more than a bound one's, and so would probably lower the crystal's cohesive energy by up to about 0.21 eV per atom.", "Magnetism: no moments survive from a start with parallel spins.", "Band gap (r²SCAN): 1.93 eV, direct, at a point near k = (0, 0.49, 0.4). The conduction bands are as low at the zone-boundary point k = (0.5, 0.5, 0.5), to within 0.01 eV. Spin–orbit coupling, which is left out, may narrow this gap. In our tests on 207 iodides, pooled over methods from PBE and r²SCAN to hybrids and G₀W₀, it took 0.2 eV off the gap in the median, and up to 0.5. Here k is in the reciprocal axes of the conventional cell."]}, "run_times": {"this_calculation": ["The learned potential PET-MAD, first guess at the structure, which DFT may not use (36 atoms): 13 s on 4 vCPUs (Intel Xeon).", "VASP, r²SCAN single point, 2 runs (36 atoms, 4 k-points, spin-polarised, light settings): 11 min each on 16 vCPUs (AMD EPYC).", "The learned potential PET-OMat, finite-difference Hessian to precondition DFT's relaxation, 3 runs (36 atoms): 10 to 12 s each on 4 vCPUs, summing to 33 s.", "VASP, r²SCAN relaxation, 3 runs (36 atoms): from 29 min (4 k-points, 4 steps) to 38 min (16 k-points, 3 steps) on 16 vCPUs (AMD EPYC), summing to 1.7 h.", "VASP, r²SCAN single point with band energies (36 atoms, 8 k-points, bands at 87 k-points): 1.7 h on 16 vCPUs (Intel Xeon).", "Together these used 60 vCPU-hours."]}}